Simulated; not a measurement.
{"formula": "Fe5Rh", "space_group": "Cmmm", "property": "Bader charges", "method": {"name": "r²SCAN, with Bader's analysis of the density", "program": "our DFT code", "known_error": "In our tests on over 100 crystals, our DFT code's and VASP's mean charges of an element differed by 0.01 e in the median, and by about 0.3 e at most, in perchlorates, where our DFT code's match a calculation with all the electrons."}, "notes": ["Sites are numbered by element in the order of the structure's list, and are given only where an element's atoms differ by 0.05 e or more.", "A Bader charge is not an oxidation state: in a salt it's usually smaller, and in an alloy it also counts how the atoms share the space.", "Our own script averages the atoms' charges, and gives any maximum of the density on a bond between two like atoms of a non-metal or metalloid to those atoms.", "Electrons between the atoms, as in an electride, count as an atom's unless the density has a maximum there.", "The remaining notes are on the crystal's structure and ground state.", "r²SCAN puts the magnetic metals Cr, Fe and Co too low in energy beside many of their compounds, so one that has been made can seem unstable, most of all where that element is among its competing phases.", "r²SCAN can give a metal moments that are too large, or that the real one lacks, and can choose the wrong order."], "caution": "The crystal's structure or ground state is in some doubt; see the notes after the results.", "structure": {"cell": {"a": 4.111, "b": 8.788, "c": 4.087}, "sites": [["Fe", "2a", 0, 0, 0], ["Fe", "4i", 0, 0.3297, 0], ["Fe", "4j", 0, 0.1667, 0.5], ["Rh", "2c", 0.5, 0, 0.5]], "relaxed_in": "r²SCAN", "starting_structure": "a calculated one from the Alexandria database"}, "values": {"mean_charges_e": {"Fe": 0.17, "Rh": -0.87}, "charges_of_unlike_sites_e": {"Fe1": 0.13, "Fe2": 0.18, "Fe3": 0.19}, "mean_basin_volumes_Å3": {"Fe": 11.5, "Rh": 16.5}}, "ground_state": {"method": "r²SCAN", "program": "our DFT code", "energy_above_hull_meV_per_atom": 8, "magnetic_order": "ferromagnetic"}, "notes_on_the_results": {"notes": ["The remaining notes are on the crystal's structure and ground state.", "Another structure of this formula, one from Alexandria in space group C2/m, lies 8 meV per atom below the crystal.", "The ground state leaves out spin–orbit coupling, which is strong on Rh, and can change or remove the moments, and with them the order and any gap."]}, "run_times": {"this_property": ["Our DFT code, r²SCAN single point with Bader charges (6 atoms, 1,152 k-points, spin-polarised): 56 s on 4 vCPUs (Intel Xeon)."]}}